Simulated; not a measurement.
{"formula": "CsBe2Cl5", "space_group": "C2", "property": "band gap", "method": {"name": "HSE06, without phonons or spin–orbit coupling, but for the values that name the coupling", "program": "dft"}, "structure": {"cell": {"a": 10.476, "b": 5.195, "c": 7.261, "beta": 100.38}, "sites": [["Cs", "2a", 0, 0, 0], ["Be", "4c", 0.1657, 0.6779, 0.5855], ["Cl", "2b", 0, 0.8965, 0.5], ["Cl", "4c", 0.165, 0.4981, 0.8208], ["Cl", "4c", 0.1839, 0.4433, 0.3655]], "relaxed_in": "r²SCAN+rVV10", "starting_structure": "a guess, made by putting other elements into another crystal's structure, and relaxing or resizing it with learned potentials"}, "values": {"band_gap_eV": 7.38, "gap_type": "direct", "valence_top_at": "Γ", "conduction_bottom_at": "Γ", "least_direct_gap_eV": 7.38, "band_gap_with_spin_orbit_eV": 7.36}, "ground_state": {"method": "r²SCAN+rVV10", "program": "dft", "energy_above_hull_meV_per_atom": 0, "band_gap_eV": 6.53, "magnetic_order": "none"}, "notes_on_the_results": {"notes": ["The gap with spin–orbit coupling is HSE06's, less the 0.02 eV that the coupling takes from the gap in r²SCAN on this structure."], "on_the_method": {"known_error": "In our tests on 19 halides to which it gave over 6 eV, HSE06 was 2 eV narrower than the measured gap on average."}}, "run_times": {"this_property": ["HSE06 single point with band energies (8 atoms, 30 k-points, bands at 5 k-points): 17 s on 16 vCPUs (Intel Xeon).", "r²SCAN single point, 2 runs (8 atoms): 8 s (50 k-points) and 25 s (200 k-points) on 4 vCPUs (Intel Xeon).", "r²SCAN single point with band energies, 3 runs (8 atoms, 50 k-points): from 9 s (bands at 15 k-points) to 20 s (bands at 106 k-points) on 4 vCPUs (Intel Xeon), summing to 39 s.", "r²SCAN+SOC single point with band energies (8 atoms, 50 k-points, with a search for the band edges over many further k-points): 22 s on 16 vCPUs (Intel Xeon).", "Together these used 15 vCPU-minutes.", "Of these, the runs added for a study of the band edges with spin–orbit coupling (methods run: r²SCAN, r²SCAN+SOC) used 11 vCPU-minutes.", "A calculation may also rest on runs that weren't added for it."]}}